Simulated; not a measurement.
{"formula": "Ca3Au2Al4", "space_group": "C2/m", "property": "plasma frequency and Fermi velocity", "method": {"name": "r²SCAN", "program": "The DFT code and BoltzTraP2 26.3.1", "known_error": "In our tests on 28 metals, its plasma frequencies missed the measured ones by 13% in the median and were mostly too high, most of all in the magnets Fe and FeSn, at 1.7 and 2.6 times the measured."}, "notes": ["BoltzTraP2 interpolated the bands from 845 irreducible k-points. The sums over the Fermi surface are at 300 K, without spin–orbit coupling. The plasma frequency is Drude's, unscreened. All electrons are taken to have one mean free path λ, which isn't calculated. Correlations that make electrons heavier are left out."], "structure": {"cell": {"a": 10.944, "b": 4.462, "c": 8.852, "beta": 106.83}, "sites": [["Ca", "2a", 0, 0, 0], ["Ca", "4i", 0.3785, 0, 0.3084], ["Au", "4i", 0.3344, 0, 0.6784], ["Al", "4i", 0.116, 0, 0.4315], ["Al", "4i", 0.2729, 0, 0.9323]], "relaxed_in": "r²SCAN", "starting_structure": "a calculated one from the Alexandria database"}, "values": {"plasma_frequency_eV": 3.71, "rms_fermi_velocity_1e5_m_per_s": 4.98, "resistivity_times_mean_free_path_1e-16_ohm_m2": 19.4, "lowest_plasma_frequency_eV": 2.89, "highest_plasma_frequency_eV": 4.67, "resistivity_times_mean_free_path_along_best_axis_1e-16_ohm_m2": 12.9, "resistivity_times_mean_free_path_along_worst_axis_1e-16_ohm_m2": 30.1}, "ground_state": {"method": "r²SCAN", "program": "dft", "energy_above_hull_meV_per_atom": 76, "magnetic_order": "none"}, "notes_on_the_results": {"notes": ["The plasma frequency is 4.67 eV along b, 3.34 at 19° from c and 2.89 at 19° from the normal to the bc plane, with a root mean square of 3.71. On their own k-mesh, these sums have 0.49 states per eV and atom at the Fermi level.", "The resistivity times λ is 12.9 × 10⁻¹⁶ Ω m² along b, 22.9 at 10° from c and 30.1 at 10° from the normal to the bc plane, with a harmonic mean of 19.4."]}, "run_times": {"this_property": ["r²SCAN single point with band energies, 5 runs (9 atoms, 240 k-points): from 9 s (bands at 128 k-points) to 20 s (bands at 845 k-points) on 16 vCPUs (AMD EPYC), summing to 71 s.", "BoltzTraP2, band interpolation and Boltzmann transport, 3 runs (9 atoms, 6 bands): from 6 s (264 irreducible k-points) to 7 s (128 irreducible k-points) on 4 vCPUs (AMD EPYC), summing to 19 s.", "Together these used 20 vCPU-minutes."]}}